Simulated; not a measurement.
{"formula": "CuGeO3", "space_group": "Pmma", "property": "the electronic and static permittivities, Born charges and optical vibrations at Γ", "method": {"name": "the dielectric response, starting from the crystal as relaxed in r²SCAN+D3", "program": "our DFT code", "run_in": "r²SCAN+D3, with HSE06's ε∞", "by_quantity": ["birefringence: HSE06, on the structure from r²SCAN+D3, of the electrons alone, at long wavelengths; in size", "electronic permittivity: HSE06, on the structure from r²SCAN+D3", "refractive index: HSE06, on the structure from r²SCAN+D3, of the electrons alone, at long wavelengths"], "in_general": "Perturbation theory gives the electronic permittivity and, except in most magnets, the Born charges. Where it can't take the ground state's functional, another stands in. Harmonic vibrations give the ions' part. Against measurements, r²SCAN's electronic permittivity was typically 5% off (HSE06's 2%), at worst 31% high or 66% low, and the top frequency 3%. Across 120 crystals, r²SCAN's static permittivity was typically 4% off below 20, and 21% above. Our DFT code gives the electrons' response and force constants. A repeat uses VASP. Our own scripts take slopes where runs give only forces or Berry phases, impose symmetry and sum rules, find the modes, and apply Gonze and Lee's formulas."}, "caution": "Some of these results are doubtful; see the notes after them.", "values": {"electronic_permittivity": "3.47 (in HSE06, on the structure from r²SCAN+D3)", "static_permittivity": 6.7, "refractive_index": "1.863 (in HSE06, on the structure from r²SCAN+D3)", "birefringence": "0.151 (in HSE06, on the structure from r²SCAN+D3)", "lowest_optical_vibration_at_Γ_in_cm⁻¹": "55 (in r²SCAN+D3)", "highest_vibration_at_Γ_without_the_longitudinal_shift_in_cm⁻¹": "857 (in r²SCAN+D3)", "highest_vibration_at_Γ_with_the_longitudinal_shift_in_cm⁻¹": 859}, "structure": {"cell": {"a": 8.298, "b": 2.945, "c": 4.82}, "sites": [["Cu", "2a", 0, 0, 0], ["Ge", "2f", 0.25, 0.5, 0.4307], ["O", "2e", 0.25, 0, 0.6371], ["O", "4j", 0.0788, 0.5, 0.2202]], "relaxed_in": "r²SCAN+D3", "starting_structure": "a measured one from the Crystallography Open Database"}, "notes_on_the_results": {"notes": ["Our DFT code calculated the vibrations at Γ and the Born charges in r²SCAN+D3, from the forces and the Berry phases with atoms moved, for the relaxed crystal, in its magnetic order. Perturbation theory here doesn't take that functional with spin, so the electronic permittivity is HSE06's, on the same structure. The field's k-mesh was a little too coarse. So the response is corrected by half of the change that PBEsol+U shows from that mesh to a converged one, since HSE06's electronic permittivity changed by about that share in our tests. Uncorrected, its mean is 3.46. In our tests HSE06's electronic permittivity was 5% below the measured one in MnO, and 7 to 25% below PBEsol+U's in four oxides.", "Electronic permittivity ε∞, with the ions held: 3.29 along a, 3.85 along b and 3.28 along c, with a mean of 3.47. Well below the gap and above the vibrations, the mean gives a refractive index of 1.863, and the birefringence is 0.151. Light that passes straight through the layers has indices of 1.814 and 1.961, which differ by 0.148.", "Born charges in e, as means over directions: Cu +1.87 (principal values +1.27, +1.91 and +2.43), Ge +3.40 (principal values +2.90, +3.58 and +3.73), O1 −1.90 (principal values −2.60, −1.67 and −1.42), O2 −1.69 (principal values −2.28, −1.70 and −1.08).", "Static permittivity, with the ions free and the cell held: 7.57 along a, 6.64 along b and 5.96 along c, with a mean of 6.72. For a field straight across the layers it is 5.96. Of the 3.25 that the ions add to the mean, 0.62 comes from the vibration at 533 cm⁻¹ (kinetic energy 73% O and 25% Cu), 0.60 from that at 203 cm⁻¹ (54% O and 43% Cu) and 0.46 from that at 317 cm⁻¹ (58% O and 41% Cu). The polar vibrations' mean frequency, weighted by what each adds and taken over inverse squares, is 289 cm⁻¹.", "Optical vibrations at Γ, without the longitudinal shift, run from 55 to 857 cm⁻¹, and number 27. The lowest one's kinetic energy is 62% Cu and 30% O, and the highest one's 86% O and 14% Ge. With the field that a long polar wave brings, the highest frequency in any direction is 859 cm⁻¹.", "For comparison, the crystal was relaxed again and calculated wholly in PBEsol, with a U of 7 eV on Cu, without dispersion forces. Its volume there is 2.4% larger. That gives a mean electronic permittivity of 4.12 and a static one of 7.68, with the lowest vibration at 33 cm⁻¹."], "on_the_method": {"caveats": ["Our DFT code calculated the vibrations at Γ and the Born charges in r²SCAN+D3, from the forces and the Berry phases with atoms moved, for the relaxed crystal, in its magnetic order. Perturbation theory here doesn't take that functional with spin, so the electronic permittivity is HSE06's, on the same structure. The field's k-mesh was a little too coarse. So the response is corrected by half of the change that PBEsol+U shows from that mesh to a converged one, since HSE06's electronic permittivity changed by about that share in our tests. Uncorrected, its mean is 3.46. In our tests HSE06's electronic permittivity was 5% below the measured one in MnO, and 7 to 25% below PBEsol+U's in four oxides."]}}, "run_times": {"this_calculation": ["Our DFT code, r²SCAN+D3 finite-difference Γ-point phonons with their ground state (20 atoms, 72 k-points, spin-polarised): 5.8 min on 16 vCPUs (AMD EPYC).", "Our DFT code, r²SCAN+D3 single point with Berry-phase polarisation, 13 runs (20 atoms, 120 k-points, spin-polarised): 45 s to 2.1 min each on 16 vCPUs, summing to 19 min.", "Our DFT code, HSE06 single point (20 atoms, 24 k-points, spin-polarised): 2.5 min on 16 vCPUs (AMD EPYC).", "Our DFT code, HSE06 DFPT permittivity and Born charges with their ground state (20 atoms, 24 k-points, spin-polarised): 34 min on 32 vCPUs (Intel Xeon).", "Our DFT code, PBEsol+U single point, 5 runs (20 atoms, spin-polarised): from 5 s (24 k-points, light settings) to 36 s (36 k-points) on 4 vCPUs, summing to 94 s.", "Our DFT code, PBEsol+U single point (20 atoms, 180 k-points, spin-polarised): 8 s on 16 vCPUs (AMD EPYC).", "Our DFT code, PBEsol+U search for the lowest filling of the orbitals, 3 runs (20 atoms, 12 k-points, spin-polarised, light settings): 3 to 20 s each on 4 vCPUs, summing to 32 s.", "Our DFT code, PBEsol+U single point with band energies, 6 runs (20 atoms, 180 k-points, spin-polarised): from 11 s (bands at 16 k-points) to 20 s (bands at 6 k-points) on 16 vCPUs (AMD EPYC), summing to 86 s.", "Our DFT code, PBEsol+U DFPT permittivity and Born charges with their ground state, 2 runs (20 atoms, spin-polarised): 84 s (24 k-points) and 3.4 min (72 k-points, 288-point k-mesh for the field's response in a reduced basis) on 16 vCPUs.", "Our DFT code, PBEsol+U relaxation (20 atoms, 36 k-points, spin-polarised, 10 steps): 4.0 min on 4 vCPUs (Intel Xeon).", "Our DFT code, PBEsol+U relaxation (20 atoms, 180 k-points, spin-polarised, 2 steps): 27 s on 16 vCPUs (AMD EPYC).", "Our DFT code, PBEsol+U DFPT Γ-point phonons, permittivity and Born charges with their ground state (20 atoms, 72 k-points, 288-point k-mesh for the field's response in a reduced basis, spin-polarised): 26 min on 16 vCPUs (AMD EPYC).", "Together these used 35 vCPU-hours."]}}